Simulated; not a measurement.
{"formula": "Li2C2O4", "space_group": "P2_1/c", "property": "orbital make-up of the electronic states", "method": {"name": "r²SCAN, with Löwdin's projections of the states", "program": "our DFT code", "known_error": "In our tests on 61 crystals, our DFT code and VASP agreed within 0.05 eV on a centre and 1 point on a share nine times in ten, but another choice of orbitals often changes a share by 10 to 60% of itself, and typically moves a centre by 0.1 eV, or by 0.3 for an early metal's d and 0.7 for a metal's p."}, "notes": ["Our DFT code projects the states on free atoms' orbitals, made orthogonal by Löwdin's method, and our own script averages over energy, so counts and shares are approximate.", "A shell's centre is the mean energy of the middle 80% of its filled states, over all its element's atoms, and its marks are the means around their 10% and 90% points. Its count includes its share of the bonds, so a formally empty shell has one too.", "Energies are from the valence-band top, and states are counted down to −12 eV. A shell may have gaps between its marks, so its centre is a mean and needn't be a level. Weight in a distant band can pull a mark far out, and the centre too.", "The shares of the highest filled and the lowest empty state are means over any states that are degenerate with them. Those within 0.3 eV can differ, since a flatter band nearby can outweigh that state.", "The rest of the states lies in shells that aren't named, such as most elements' outer s, or in no orbital, as between the atoms. Most metals' empty p shells aren't projected on, so their neighbours' counts and shares take in part of that weight.", "The remaining notes are on the crystal's structure and ground state.", "The gap in r²SCAN is typically 20 to 30% too narrow, by our tests."], "caution": "Some of these results are doubtful; see the notes after them.", "values": {"filled_shells": {"C 2p": {"electrons_per_atom": 1.9, "centre_eV": -6.06, "lower_mark_eV": -10.3, "upper_mark_eV": -2.5}, "O 2p": {"electrons_per_atom": 4.8, "centre_eV": -2.96, "lower_mark_eV": -6.7, "upper_mark_eV": -0.3}}, "shares_within_0.3_eV_of_the_valence_band_top_percent": {"O 2p": 87, "C 2p": 7, "the rest": 6}, "shares_within_0.3_eV_of_the_conduction_band_bottom_percent": {"C 2p": 51, "O 2p": 45, "the rest": 5}, "shares_of_the_highest_filled_state_percent": {"O 2p": 81, "C 2p": 11, "the rest": 8}, "shares_of_the_lowest_empty_state_percent": {"C 2p": 52, "O 2p": 43, "the rest": 4}}, "structure": {"cell": {"a": 3.327, "b": 5.145, "c": 9.304, "beta": 104.84}, "sites": [["Li", "4e", 0.1396, 0.0226, 0.2097], ["C", "4e", 0.4037, 0.1343, 0.5096], ["O", "4e", 0.1514, 0.2252, 0.3976], ["O", "4e", 0.5126, 0.2354, 0.6368]], "relaxed_in": "r²SCAN", "starting_structure": "a calculated one from the Materials Project"}, "ground_state": {"method": "r²SCAN", "program": "our DFT code", "energy_above_hull_meV_per_atom": 59, "magnetic_order": "none"}, "notes_on_the_results": {"notes": ["What a shell has below the lowest energy that is counted, as in the 2s bands of N, O and F, is left out, so its count can be short. That limit may run through a band here, so the marks and centres of C 2p may depend on it."]}, "run_times": {"this_property": ["Our DFT code, r²SCAN single point with density of states (16 atoms, 120 k-points, 1,309-point k-mesh for the density of states): 14 s on 16 vCPUs (AMD EPYC)."]}}